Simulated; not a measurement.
{"formula": "ZrS2", "space_group": "R-3m", "property": "Seebeck coefficient against doping and temperature", "of": {"carriers": "holes"}, "method": {"name": "Boltzmann equation at a constant relaxation time, on r²SCAN's bands with spin–orbit coupling and without rVV10", "program": "The DFT code and BoltzTraP2 26.3.1", "known_error": "In our only tests with gaps over 1 eV in r²SCAN, on three oxides and TiCoSb, whose gaps reach 2.2 eV, it fell short of all 14 measured coefficients, typically by a third. Our checks add no k-points between the lines that a note describes, so a value can occasionally be off by several times what they show, above all where many bands cross near an edge, as in a supercell."}, "notes": ["Each mass is that of one parabolic band with as many holes and the same conductivity or Seebeck coefficient. Those are of the holes alone, and count the undoped crystal's own among them.", "The values without an axis are for grains of all orientations side by side.", "While one sign of carrier conducts, the coefficient depends on how the relaxation time changes with energy, and not on its length. The second set of values has scattering in proportion to the density of states, which in doped crystals missed measurements by more, nearly always falling short, and sometimes had the wrong sign.", "Doping only moves the Fermi level in the static crystal's bands, which is crude at 10²¹ per cm³. Phonon drag and polarons are left out, and whether the crystal can be so doped or so heated isn't calculated.", "The remaining notes are on the crystal's structure and ground state.", "The gap in r²SCAN+rVV10 is typically 20 to 30% too narrow, by our tests."], "caution": "Some of these results are doubtful; see the notes after them.", "structure": {"cell": {"a": 3.676, "c": 35.553}, "sites": [["Zr", "6c", 0, 0, 0.0824], ["S", "6c", 0, 0, 0.2104], ["S", "6c", 0, 0, 0.3752]], "relaxed_in": "r²SCAN+rVV10", "starting_structure": "a calculated one from the Alexandria database"}, "values": {"net_doping_per_cm3": [1e+18, 1e+19, 1e+20, 1e+21], "seebeck_coefficient_microvolt_per_K": {"300 K": [593, 395, 196, 49], "600 K": [660, 461, 264, 97], "900 K": [590, 509, 313, 136]}, "seebeck_coefficient_with_scattering_by_density_of_states_microvolt_per_K": {"300 K": [593, 394, 193, 19], "600 K": [638, 439, 239, 51], "900 K": [565, 470, 272, 83]}, "seebeck_coefficient_by_axis_microvolt_per_K": {"a": {"300 K": [622, 424, 226, 75], "600 K": [707, 509, 312, 137], "900 K": [506, 562, 368, 180]}, "c": {"300 K": [585, 387, 187, 29], "600 K": [639, 440, 242, 60], "900 K": [651, 475, 277, 88]}}, "conductivity_over_relaxation_time_1e18_per_ohm_m_s": {"300 K": [0.031, 0.31, 3.1, 28], "600 K": [0.03, 0.3, 3.0, 27], "900 K": [0.032, 0.28, 2.8, 26]}, "conductivity_over_relaxation_time_by_axis_1e18_per_ohm_m_s": {"a": {"300 K": [0.01, 0.1, 1.1, 18], "600 K": [0.014, 0.14, 1.4, 19], "900 K": [0.021, 0.17, 1.7, 21]}, "c": {"300 K": [0.072, 0.72, 7.0, 48], "600 K": [0.062, 0.62, 6.1, 43], "900 K": [0.056, 0.52, 5.1, 37]}}, "undoped_seebeck_coefficient_microvolt_per_K": {"600 K": -160, "900 K": -106}, "undoped_seebeck_coefficient_with_scattering_by_density_of_states_microvolt_per_K": {"600 K": -158, "900 K": -58}, "undoped_seebeck_coefficient_by_axis_microvolt_per_K": {"a": {"600 K": -670, "900 K": -412}, "c": {"600 K": 718, "900 K": 543}}, "undoped_conductivity_over_relaxation_time_1e18_per_ohm_m_s": {"600 K": 0.00025, "900 K": 0.016}, "undoped_conductivity_over_relaxation_time_by_axis_1e18_per_ohm_m_s": {"a": {"600 K": 0.00024, "900 K": 0.017}, "c": {"600 K": 0.00027, "900 K": 0.016}}, "undoped_carriers_of_each_sign_per_cm3": {"600 K": 3600000000000000.0, "900 K": 2.5e+17}, "fermi_level_below_the_valence_band_top_eV": {"300 K": [-0.13, -0.07, 0.0, 0.17], "600 K": [-0.29, -0.17, -0.04, 0.16], "900 K": [-0.47, -0.3, -0.11, 0.14]}, "conductivity_mass_in_electron_masses": {"300 K": [0.91, 0.91, 0.91, 1.0], "600 K": [0.95, 0.95, 0.95, 1.0], "900 K": [0.99, 0.99, 1.0, 1.1]}, "seebeck_mass_in_electron_masses": {"300 K": [2.2, 2.2, 2.0, 1.6], "600 K": [1.8, 1.8, 1.8, 1.7], "900 K": [1.8, 1.8, 1.8, 1.8]}, "highest_power_factor_over_relaxation_time_1e10_W_per_m_K2_s": {"300 K": 12, "600 K": 27, "900 K": 49}, "doping_at_that_power_factor_per_cm3": {"300 K": 1e+20, "600 K": 4e+20, "900 K": 1e+21}, "seebeck_coefficient_at_that_power_factor_microvolt_per_K": {"300 K": 170, "600 K": 153, "900 K": 136}, "gap_of_these_bands_eV": 1.14}, "ground_state": {"method": "r²SCAN+rVV10", "program": "dft", "energy_above_hull_meV_per_atom": 0, "magnetic_order": "none"}, "notes_on_the_results": {"notes": ["The undoped crystal's own electrons and holes change the coefficient by 10 μV/K or more up to 10¹⁸ per cm³ at 900 K, and the second set's often at heavier doping and lower temperature too. Those values hang on the gap, and on giving electrons and holes the same relaxation time. r²SCAN usually makes a gap too narrow. HSE06 gives these bands a gap of 1.62 eV.", "The bands have a gap of 1.14 eV, against a gap of 1.15 eV without spin–orbit coupling.", "Within 0.3 eV of their top, the valence bands have maxima at a point near k = (0.06, 0.05, 0.01) (one valley), at Γ (one valley, 0.12 eV lower), at the zone-boundary point k = (0, 0, 1.5) (one valley, 0.20 eV lower), at Γ (one valley, 0.22 eV lower) and further off at other points. Here k is in the reciprocal axes of the conventional cell. Valleys with a barrier of under 15 meV between them count as one. Where two bands cross, the interpolation can make the crossing look like a valley.", "The sums count the calculated bands' states within 1.2 eV of the band edges, with BoltzTraP2's limit on the Fermi function's argument (fd._FD_XMAX) set to 60. For the second set, our script finds the mean squared velocity at each energy in bins of 0.005 meV, on up to eight randomly shifted k-meshes.", "BoltzTraP2 interpolated the bands from 1,033 k-points that symmetry leaves distinct, and misses further points near the edges by about 1 meV. The crystal's lattice planes lie up to 11.9 Å apart, so each k-point near a band edge was put on a line of 16 across the zone, at right angles to those planes. As a check, the sums were repeated with lines of half as many, and with a Fourier series that is smoother from one line to the next, each time with other random shifts. That changes the given tables of Seebeck coefficients and conductivities by 2% or less, with a coefficient's size taken as at least 86 μV/K and at most 500.", "The undoped values hang on the gap, and the coefficient above all on the assumption that electrons and holes have the same relaxation time. At 600 K they hold only for a perfect crystal, since a real one's defects can outnumber so few carriers. At 300 K so few carriers cross the gap that they aren't given.", "The highest power factor is sought among the dopings of 10¹⁷ to 10²¹ per cm³ that give the coefficient the carriers' own sign, and leave the Fermi level within 0.5 eV of the gap. At 900 K it is still rising at one of those limits."]}, "run_times": {"this_property": ["r²SCAN single point, 2 runs (6 atoms): 6 s (100 k-points) and 7 s (338 k-points) on 4 vCPUs (AMD EPYC).", "r²SCAN single point with band energies, 3 runs (6 atoms, 100 k-points): from 5 s (bands at 8 k-points) to 9 s (bands at 61 k-points) on 4 vCPUs (AMD EPYC), summing to 20 s.", "r²SCAN+SOC single point with band energies, 3 runs (6 atoms, 100 k-points): from 4 s (bands at 42 k-points) to 11 s (bands at 141 k-points) on 16 vCPUs (AMD EPYC), summing to 24 s.", "r²SCAN+SOC single point with band energies, 4 runs (6 atoms, 100 k-points): from 71 s (bands at 200 k-points) to 2.2 min (bands at 201 k-points) on 4 vCPUs (Intel Xeon), summing to 7.0 min.", "BoltzTraP2, band interpolation and Boltzmann transport, 3 runs (6 atoms, 10 bands): from 18 s (525 irreducible k-points) to 35 s (1,033 irreducible k-points) on 4 vCPUs (AMD EPYC), summing to 78 s.", "BoltzTraP2, band interpolation and search for valleys (6 atoms, 10 bands, 236 irreducible k-points): 8 s on 4 vCPUs (Intel Xeon).", "Together these used 42 vCPU-minutes."]}}